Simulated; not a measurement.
{"formula": "Cs2HfF6", "space_group": "P-3m1", "property": "a first look at the phonon spectrum and its stability", "method": {"name": "harmonic phonons in a learned potential, starting from the crystal as relaxed in r²SCAN", "program": "the learned potential PET-MAD", "settings": {"potential": "PET-MAD"}, "run_in": "PET-MAD", "by_quantity": ["standard entropy: PET-MAD, harmonic, on a structure that the potential relaxed and DFT didn't, at 298 K", "heat capacity: PET-MAD, harmonic, at constant volume, on a structure that the potential relaxed and DFT didn't, at 298 K", "highest phonon at Γ without LO–TO splitting: PET-MAD, harmonic, on a structure that the potential relaxed and DFT didn't"], "in_general": "The potential, and not DFT, relaxes the crystal. Force constants come from moving each atom in a supercell. A potential has no electric fields or spins, so the LO–TO splitting is missing. In PET-MAD, 14 of 217 non-magnetic crystals known at room temperature have imaginary modes, and nine in ten of the stable ones' entropies lie within 8% of measured ones (CRC Handbook; Robie and Hemingway, 1995). The potential gives the forces, and no DFT is run. Our own scripts relax the crystal, and find the force constants and frequencies at the calculated wavevectors. phonopy interpolates, and the scripts sum over its modes."}, "notes": ["Harmonic phonons in the learned potential PET-MAD, which learned r²SCAN, from moving each atom in a supercell at least 12 Å across. The potential itself relaxed the crystal, to 19.34 Å³ per atom, and every value here is for that structure, which DFT didn't relax. The potential has no electric fields, so a polar insulator's LO–TO splitting is missing, and the top of its spectrum may be too low.", "Dispersion: every mode's frequency in cm⁻¹ along three lines from Γ, in the reciprocal axes of the conventional cell, up to the wave that doubles the primitive cell. A point with * is interpolated."], "structure": {"cell": {"a": 6.382, "c": 4.986}, "sites": [["Cs", "2d", "1/3", "2/3", 0.3032], ["Hf", "1a", 0, 0, 0], ["F", "6i", 0.1513, 0.8487, 0.7779]], "relaxed_in": "r²SCAN", "starting_structure": "a measured one from the Crystallography Open Database"}, "values": {"has_no_imaginary_phonon_by_a_learned_potential": true, "lowest_optical_phonon_at_Γ_(negative_if_imaginary)_by_a_learned_potential_in_cm⁻¹": 58, "highest_phonon_at_Γ_without_the_LO_shift_by_a_learned_potential_in_cm⁻¹": 564, "lowest_phonon_among_the_waves_that_double_the_cell_(negative_if_imaginary)_by_a_learned_potential_in_cm⁻¹": 37, "most_imaginary_phonon_(negative_or_0_if_there_is_none)_by_a_learned_potential_in_cm⁻¹": 0, "top_of_the_phonon_spectrum_by_a_learned_potential_in_cm⁻¹": 569, "mean_phonon_frequency_by_a_learned_potential_in_cm⁻¹": 202, "ratio_of_the_lowest_phonon_gap's_upper_edge_to_its_lower_(1_if_there_is_no_gap)_by_a_learned_potential": 1.1, "zero-point_energy_by_a_learned_potential_in_meV_per_atom": 37.6, "vibrational_entropy_at_298_K_by_a_learned_potential_in_J/(K·mol_of_atoms)": 35.6, "harmonic_heat_capacity_at_298_K_by_a_learned_potential_in_J/(K·mol_of_atoms)": 22.3}, "notes_on_the_results": {"notes": ["Stability: no mode is imaginary at the wavevectors that were calculated, and the interpolation finds none between them, though it can miss a weak instability to a uniform strain.", "At Γ the optical modes are at 58, 67, 69 (×2), 74, 81 (×2), 81 (×2), 140 (×2), 155, 161, 196 (×2), 227 (×2), 241, 461, 467 (×2), 468 (×2) and 564 cm⁻¹. The whole spectrum's top is 569 cm⁻¹.", "On the zone's boundary, where a wave doubles the cell, the lowest mode at each point is 37 cm⁻¹ at M, 43 cm⁻¹ at L and 46 cm⁻¹ at A. The softest has 43% of its kinetic energy on Hf, 34% on Cs and 23% on F, and moves the atoms mostly perpendicular to c.", "Branches, with each element's share of their kinetic energy: 12 from 0 to 98 cm⁻¹ (50% Cs, 34% F, 16% Hf); 9 from 109 to 248 cm⁻¹ (93% F); 5 from 445 to 519 cm⁻¹ (91% F); 1 from 561 to 569 cm⁻¹ (100% F). The widest gap between them spans 197 cm⁻¹. The lowest gap runs from 98 to 109 cm⁻¹, and the frequency of its upper edge is 1.10 times that of its lower edge.", "The mean frequency is 202 cm⁻¹. By element it is 63 for Cs, 152 for Hf and 257 for F. At 298 K the root-mean-square displacement along one axis, averaged over all directions, is 0.137 Å for Cs, 0.111 Å for Hf and 0.162 Å for F.", "The zero-point energy is 37.6 meV per atom, and the vibrational free energy, with it, is −24 meV per atom at 298 K, −163 at 600 K and −407 at 1000 K. At 298 K the entropy is 35.6 and the heat capacity at constant volume 22.3 J/(K·mol of atoms), which is 89% of 3R. These leave out anharmonicity, thermal expansion and any part of the electrons or spins.", "Along (ζ, 0, 0), ζ = 0: 0 (×3), 58, 67, 69 (×2), 74, 81 (×2), 81 (×2), 140 (×2), 155, 161, 196 (×2), 227 (×2), 241, 461, 467 (×2), 468 (×2), 564; ζ = 1/4*: 24, 25, 45, 56, 60, 61, 65, 78, 82, 85, 86, 90, 139, 143, 158, 159, 197, 211, 225, 235, 242, 452, 466, 468, 476, 490, 566; ζ = 1/2: 37, 41, 49, 52, 53, 65, 74, 79, 83, 86, 87, 91, 137, 145, 157, 163, 201, 222, 230, 239, 241, 446, 466, 468, 481, 519, 563.", "Along (ζ, ζ, 0), ζ = 0: as above; ζ = 1/3*: 42, 48 (×2), 54, 60 (×2), 78 (×2), 84, 86 (×2), 88, 142 (×2), 157, 164, 208 (×2), 240, 240 (×2), 445, 466 (×2), 505 (×2), 563; ζ = 1/2: 37, 41, 49, 52, 53, 65, 74, 79, 83, 86, 87, 91, 137, 145, 157, 163, 201, 222, 230, 239, 241, 446, 466, 468, 481, 519, 563.", "Along (0, 0, ζ), ζ = 0: as above; ζ = 1/4: 27 (×2), 41, 60, 66 (×2), 78 (×2), 80, 81 (×2), 82, 129 (×2), 152, 198 (×2), 209, 231 (×2), 237, 463 (×2), 471 (×2), 512, 567; ζ = 1/2: 46 (×2), 58 (×2), 60, 71, 72, 79 (×2), 81 (×2), 87, 114 (×2), 149, 199 (×2), 223, 224, 235 (×2), 461 (×2), 472 (×2), 503, 565."]}, "run_times": {"this_calculation": ["The learned potential PET-MAD, relaxation, and finite-displacement phonons in a supercell (144 atoms, 54 displacements): 24 s on 4 vCPUs (Intel Xeon).", "phonopy, phonon spectrum and thermal properties from given force constants (9 atoms): 2 s on 4 vCPUs (AMD EPYC).", "phonopy, phonon dispersion from given force constants (9 atoms): 2 s on 4 vCPUs (AMD EPYC).", "Together these used 1.9 vCPU-minutes."]}}